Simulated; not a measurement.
{"formula": "La3BiO7", "space_group": "Cmcm", "property": "electric field gradients and quadrupole couplings", "method": {"name": "r²SCAN", "program": "dft", "known_error": "In our tests on 74 crystals, 83 quadrupole couplings of various elements lay typically 10% from the measured ones, and within 25% four times in five, though small ones can be far off."}, "notes": ["The gradients are for atoms at rest. Vzz is the tensor's principal value of largest size. A coupling is the size of eQVzz/h, for the isotope's tabulated quadrupole moment Q (Stone, IAEA, INDC(NDS)-0833, 2021, and for Bi arXiv:2503.19488). A site's number counts its element's sites in the structure's order. The gradients are calculated with harder PAW data than usual, which can change the gradients at elements other than Bi by about a tenth.", "Spin–orbit coupling is left out, which can move the gradients at and beside Bi. In our tests it moved some heavy elements' by next to nothing, and Bi's in Bi₂Se₃ by over half.", "The remaining notes are on the crystal's structure and ground state.", "The gap in r²SCAN is typically 20 to 30% too narrow, by our tests."], "caution": "Some of these results are doubtful; see the notes after them.", "structure": {"cell": {"a": 11.244, "b": 7.741, "c": 7.941}, "sites": [["La", "4a", 0, 0, 0], ["La", "8g", 0.229, 0.2903, 0.25], ["Bi", "4b", 0, 0.5, 0], ["O", "4c", 0, 0.4086, 0.25], ["O", "8g", 0.1312, 0.021, 0.25], ["O", "16h", 0.1284, 0.3075, 0.535]], "relaxed_in": "r²SCAN", "starting_structure": "a guess, made by putting other elements into another crystal's structure, and relaxing or resizing it with learned potentials"}, "values": {"sites": {"La1": {"Vzz_1e21_V_per_m2": -18.4, "asymmetry": 0.77, "isotope": "139La", "quadrupole_coupling_size_MHz": 91.6, "highest_NQR_line_MHz": 18.4}, "La2": {"Vzz_1e21_V_per_m2": 19.1, "asymmetry": 0.86, "isotope": "139La", "quadrupole_coupling_size_MHz": 95.3, "highest_NQR_line_MHz": 18.8}, "Bi": {"Vzz_1e21_V_per_m2": 19.0, "asymmetry": 0.36, "Vzz_axis": "along c", "isotope": "209Bi", "quadrupole_coupling_size_MHz": 194, "highest_NQR_line_MHz": 32.0}, "O1": {"Vzz_1e21_V_per_m2": 8.84, "asymmetry": 0.33, "isotope": "17O", "quadrupole_coupling_size_MHz": 5.47, "highest_NQR_line_MHz": 1.61}, "O2": {"Vzz_1e21_V_per_m2": -1.54, "asymmetry": 0.9, "isotope": "17O", "quadrupole_coupling_size_MHz": 0.953, "highest_NQR_line_MHz": 0.256}, "O3": {"Vzz_1e21_V_per_m2": 9.28, "asymmetry": 0.18, "isotope": "17O", "quadrupole_coupling_size_MHz": 5.74, "highest_NQR_line_MHz": 1.71}}}, "ground_state": {"method": "r²SCAN", "program": "dft", "energy_above_hull_meV_per_atom": 10, "magnetic_order": "none"}, "notes_on_the_results": {"notes": ["By Löwdin's projections, Bi's p orbital along the axis of Vzz holds 0.56 electrons, and the two across it 0.58 each on average. These counts move charge from anions to cations, so they compare only between sites with like neighbours, and to about 0.03 electron. In our tests an imbalance of under 0.2 electron followed the gradient poorly.", "Where the asymmetry is near 1, Vzz's sign and axis say little.", "The remaining notes are on the crystal's structure and ground state.", "The crystal lies 10 meV per atom above another structure of this formula, one from Alexandria in space group Cmcm too but with its atoms arranged differently."]}, "run_times": {"this_property": ["r²SCAN single point with electric field gradients (22 atoms, 128 k-points, 800 eV cutoff): 23 s on 16 vCPUs (AMD EPYC).", "r²SCAN single point (22 atoms, 128 k-points): 16 s on 16 vCPUs (AMD EPYC).", "Together these used 10 vCPU-minutes."]}}